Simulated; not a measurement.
{"material": "amorphous Ge₁₆Sb₁₆Se₆₈", "family": "infrared chalcogenide glasses", "design": {"base": "Se", "second": "Sb", "second_percent": 16, "third": "Ge", "third_percent": 16, "fourth": null, "fourth_percent": 0}, "nominal_atomic_percent": {"Ge": 16.0, "Sb": 16.0, "Se": 68.0}, "method": "One cell of this glass, which learned potentials quenched from the melt and DFT then relaxed. One cell's values scatter about the glass's. The melts were cooled under a load, which was chosen to bring six trial glasses near their measured densities. So fast a quench leaves more disorder than a real glass has, and the composition may really crystallise or unmix. VASP then calculated the cells in r²SCAN+rVV10 at one k-point, without spin. A cell counts as relaxed if no force is over 0.15 eV/Å. A learned potential proposes how the ions follow a strain or a field, and directions in which it slides are pinned. That can leave one cell's modulus a fifth too high. The moduli are Voigt's averages, an upper bound. Neighbours are counted within 0.4 Å of the sum of their covalent radii but not across four-membered rings, and their means are over the atoms. The mean bond length averages each kind of bond's median. The formation energy is from the elements' crystals and molecules, whose runs had their own cutoff and k-meshes, with no correction. The electrons' responses are plain r²SCAN's. The spectrum is of independent electrons on a finer mesh, with the empty bands raised by HSE06's shift. Tauc's line is fitted where α is 100,000 to 400,000 per cm. The index is at 1550 nm, from that spectrum alone. The index leaves out the defects' absorption, below the Tauc gap or under 0.25 eV in r²SCAN. A nearly gapless cell's index can be a fifth from the others'.", "check_against_measurements": {"summary": "Against measurements on chalcogenide films and glasses, this method's mean error, and its root-mean-square error in a change, were: density 3% low and 4% (32 cases, and 1 with no value); Young's modulus 14% low and 20% (32 cases); index 7% high and 11% (18 cases); dielectric constant κ 4% high and 24% (8 cases, and 2 with no value); Tauc gap 22% low and 29% (27 cases). Over amorphous materials of all sorts, they were 1% high and 2% for 50 bond lengths, and 1% high and 13% for 53 coordination numbers. Between like materials the Tauc gap did no better than predicting no change. There were too few cases to judge dielectric constant κ. No formation energy or thermal conductivity was compared.", "properties": {"density": {"bar": "met", "least_change_taken_as_resolved": "10%"}, "Young's modulus": {"bar": "missed, with an error in a change of 20%, against a bar of 13% and 44% for predicting no change", "least_change_taken_as_resolved": "22%"}, "refractive index": {"bar": "missed, with an error in a change of 11%, against a bar of 3.5% and 22% for predicting no change", "least_change_taken_as_resolved": "13%"}, "mean bond length": {"bar": "missed, with an error in a change of 2.7% among films, against a bar of 2% and 22% for predicting no change", "least_change_taken_as_resolved": "4%"}, "mean coordination number": {"bar": "missed, with an error in a change of 13% (15% among films), against a bar of 10% and 69% for predicting no change", "least_change_taken_as_resolved": "17%"}}, "failed": {"Tauc gap, between like materials": "an error in a change of 29%, against a bar of 9% and 24% for predicting no change"}}, "atoms_in_the_cell": {"Ge": 16, "Sb": 16, "Se": 68}, "density_g_per_cm3": 4.509, "youngs_modulus_gpa": 13.934, "mean_coordination": 2.5, "mean_bond_length_angstrom": 2.473, "formation_energy_ev_per_atom": -0.17, "static_dielectric_constant": 12.667, "refractive_index": 2.669, "tauc_gap_ev": 1.651, "bulk_modulus_gpa": 11.59, "shear_modulus_gpa": 5.361, "electronic_dielectric_constant": 6.882, "hse06_gap_between_levels_at_gamma_ev": 1.733, "failures": [], "structure_from_the_learned_potential": {"cubic_cell_side_angstrom": 14.559, "positions_angstrom": {"Ge": [[3.938, 8.427, 12.565], [1.777, 14.188, 11.585], [5.428, 0.161, 7.198], [7.451, 7.578, 4.973], [11.744, 9.511, 7.207], [0.451, 7.383, 13.208], [0.543, 9.576, 5.86], [5.11, 13.936, 10.587], [0.815, 6.43, 1.561], [6.934, 13.809, 13.694], [5.768, 7.553, 10.334], [9.757, 4.45, 0.172], [12.98, 14.497, 11.657], [2.657, 4.098, 7.378], [9.115, 13.772, 2.075], [4.95, 2.788, 4.909]], "Sb": [[5.45, 5.175, 2.723], [7.564, 4.835, 11.751], [10.591, 1.489, 8.962], [13.269, 13.437, 3.445], [0.085, 2.669, 8.929], [1.857, 1.308, 1.626], [2.678, 7.591, 8.32], [9.709, 10.876, 3.623], [2.762, 9.476, 1.536], [13.801, 8.53, 9.986], [10.012, 11.862, 11.439], [12.709, 3.774, 6.118], [11.801, 6.008, 2.323], [6.329, 10.975, 1.329], [7.969, 9.406, 7.75], [2.165, 12.624, 4.129]], "Se": [[11.524, 7.92, 8.943], [3.62, 1.47, 14.216], [8.773, 7.087, 6.9], [2.179, 6.152, 6.245], [0.095, 13.367, 12.97], [9.954, 2.639, 13.184], [10.004, 11.067, 7.378], [3.542, 12.631, 11.765], [6.767, 12.59, 9.517], [14.003, 7.463, 5.599], [7.549, 12.496, 3.39], [5.006, 3.693, 7.085], [4.881, 8.556, 0.172], [2.519, 7.301, 2.944], [9.693, 3.86, 8.367], [3.327, 3.849, 3.547], [7.598, 5.362, 14.31], [8.262, 0.706, 0.496], [13.622, 6.463, 11.554], [13.112, 2.233, 11.397], [5.268, 7.171, 8.074], [9.106, 0.236, 7.205], [7.027, 9.876, 5.375], [8.653, 7.069, 2.957], [10.584, 12.051, 1.4], [0.955, 14.154, 9.281], [8.973, 9.092, 1.797], [1.353, 2.419, 6.448], [7.798, 11.741, 12.882], [5.103, 13.115, 0.472], [10.034, 0.672, 3.678], [2.539, 1.851, 12.163], [13.718, 10.82, 7.378], [13.282, 13.402, 9.545], [12.67, 1.725, 1.054], [10.971, 13.871, 12.769], [11.037, 13.528, 4.938], [14.009, 8.202, 0.678], [14.128, 4.794, 2.676], [0.143, 2.097, 14.449], [1.71, 9.246, 12.396], [12.593, 1.397, 7.274], [0.29, 13.861, 5.452], [1.774, 5.638, 14.082], [1.483, 13.213, 1.664], [4.535, 10.451, 3.174], [5.11, 9.726, 10.984], [7.24, 1.618, 7.656], [11.46, 6.034, 14.328], [10.96, 9.777, 12.661], [10.169, 3.929, 2.458], [6.944, 3.295, 3.755], [8.049, 7.206, 10.813], [13.08, 10.313, 11.808], [5.297, 6.697, 4.834], [4.371, 6.234, 11.762], [6.434, 0.797, 11.975], [13.538, 1.446, 3.227], [0.582, 10.548, 3.668], [3.956, 0.737, 9.016], [10.106, 4.288, 11.498], [13.312, 4.88, 8.342], [2.261, 4.33, 9.658], [4.566, 0.422, 5.008], [5.796, 12.39, 7.385], [11.905, 8.486, 5.065], [2.728, 9.71, 6.708], [10.1, 4.0, 6.056]]}}, "structure_relaxed_by_dft": {"cubic_cell_side_angstrom": 14.617, "positions_angstrom": {"Ge": [[3.971, 8.603, 12.653], [1.665, 14.151, 11.539], [5.463, 0.211, 7.14], [7.531, 7.595, 5.159], [11.874, 9.564, 7.24], [0.542, 7.466, 13.29], [0.637, 9.589, 5.873], [5.035, 13.957, 10.523], [0.901, 6.473, 1.615], [6.827, 13.851, 13.682], [5.766, 7.576, 10.422], [9.865, 4.465, 0.226], [12.922, 14.439, 11.757], [2.688, 4.061, 7.285], [9.055, 13.82, 2.066], [5.066, 2.797, 4.805]], "Sb": [[5.687, 5.315, 2.762], [7.678, 4.911, 11.944], [10.606, 1.426, 9.055], [13.321, 13.524, 3.313], [0.091, 2.679, 8.968], [1.839, 1.321, 1.509], [2.681, 7.38, 8.405], [9.609, 10.893, 3.649], [2.799, 9.564, 1.613], [13.889, 8.91, 10.206], [9.947, 11.98, 11.512], [12.708, 3.71, 6.143], [12.022, 6.106, 2.183], [6.316, 11.081, 1.343], [8.112, 9.545, 7.876], [2.183, 12.691, 4.163]], "Se": [[11.711, 8.103, 9.113], [3.518, 1.446, 14.067], [8.863, 7.177, 7.102], [2.239, 6.142, 6.195], [0.051, 13.371, 13.036], [9.847, 2.634, 13.277], [10.149, 11.161, 7.429], [3.465, 12.617, 11.691], [6.753, 12.666, 9.458], [14.12, 7.486, 5.667], [7.524, 12.592, 3.484], [5.041, 3.653, 7.006], [4.945, 8.693, 0.196], [2.607, 7.353, 2.976], [9.78, 3.85, 8.471], [3.534, 3.905, 3.383], [7.79, 5.575, 14.482], [8.141, 0.668, 0.48], [13.925, 6.627, 11.495], [13.004, 2.112, 11.399], [5.307, 7.109, 8.175], [9.174, 0.23, 7.174], [7.13, 9.912, 5.478], [8.813, 7.024, 3.222], [10.383, 12.019, 1.349], [0.712, 14.067, 9.287], [8.729, 9.031, 1.975], [1.357, 2.329, 6.495], [7.669, 11.793, 12.842], [5.001, 13.151, 0.423], [10.087, 0.709, 3.568], [2.398, 1.781, 12.019], [13.808, 10.936, 7.255], [13.126, 13.227, 9.699], [12.703, 1.743, 0.964], [10.987, 13.81, 13.008], [11.114, 13.651, 4.848], [14.088, 8.201, 0.712], [14.272, 4.812, 2.697], [0.126, 2.113, 14.407], [1.741, 9.441, 12.632], [12.684, 1.37, 7.411], [0.23, 13.911, 5.368], [1.837, 5.7, 14.165], [1.582, 13.239, 1.676], [4.605, 10.493, 3.236], [5.093, 9.793, 10.958], [7.308, 1.639, 7.598], [11.663, 5.882, 14.249], [10.721, 9.743, 12.637], [10.351, 4.073, 2.507], [7.115, 3.352, 3.765], [8.045, 7.298, 10.98], [12.95, 10.326, 12.268], [5.392, 6.699, 4.962], [4.322, 6.37, 11.917], [6.332, 0.771, 11.947], [13.58, 1.478, 3.136], [0.663, 10.574, 3.663], [3.9, 0.685, 8.932], [10.182, 4.27, 11.599], [13.391, 4.871, 8.326], [2.432, 4.524, 9.551], [4.624, 0.449, 4.917], [5.842, 12.489, 7.302], [11.952, 8.386, 5.17], [2.783, 9.634, 6.751], [10.1, 3.943, 6.165]]}}, "run_times": ["melt and quench on a learned NEP in LAMMPS, and an anneal on PET-MAD-S 1.6, 6 runs (100 atoms): 683 to 1,050 s each on 4 vCPUs (AMD EPYC, Intel Xeon).", "r²SCAN+rVV10 relaxation in VASP, 6 runs (100 atoms): 631 to 5,001 s each on 16 vCPUs (AMD EPYC, Intel Xeon).", "r²SCAN response to a field in VASP, with no result: 101 s on 16 vCPUs (AMD EPYC).", "r²SCAN+rVV10 elastic constants in VASP, 6 runs (100 atoms): 902 to 1,855 s each on 16 vCPUs (AMD EPYC, Intel Xeon).", "HSE06 levels in VASP, 4 runs (100 atoms): 187 to 274 s each on 16 vCPUs (AMD EPYC).", "r²SCAN optical spectrum in VASP, 4 runs (100 atoms): 440 to 1,017 s each on 16 vCPUs (AMD EPYC, Intel Xeon).", "r²SCAN response to a field in VASP, 3 runs (100 atoms): 1,419 to 2,109 s each on 16 vCPUs (AMD EPYC).", "r²SCAN+rVV10 force constants in VASP, 3 runs (100 atoms): 590 to 809 s each on 16 vCPUs (AMD EPYC)."]}